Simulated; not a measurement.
{"formula": "In2SeS2", "space_group": "P-3m1", "property": "point defect", "of": {"defect": "Se vacancy"}, "method": {"name": "HSE06 supercell at one k-point, with the atoms held where r²SCAN+rVV10 left them after a search in PBEsol, and corrected for its size", "program": "VASP 6.6.1, with our DFT code for the band gap and the permittivities, and pydefect 0.10.1 for the correction", "known_error": "Seven anion vacancies' levels were 0.5 eV from measured ones on average."}, "notes": ["A shallow level's depth isn't the hybrid's own, since the model takes its mass and permittivity from the study in r²SCAN."], "caution": "Some of these results are doubtful; see the notes after them.", "values": {"host_band_gap_eV": 1.05, "stable_charges": [2, 1, 0], "further_charges_may_be_stable": true, "transition_levels": [{"charges": "+2/+1", "above_valence_band_eV": 1.05, "below_conduction_band_eV": 0.0, "kind": "shallow donor"}, {"charges": "+1/0", "above_valence_band_eV": 1.05, "below_conduction_band_eV": 0.0, "kind": "shallow donor"}]}, "structure": {"cell": {"a": 3.854, "c": 9.186}, "sites": [["In", "2d", "1/3", "2/3", 0.2049], ["Se", "1a", 0, 0, 0], ["S", "2d", "1/3", "2/3", 0.6649]], "relaxed_in": "r²SCAN+rVV10", "starting_structure": "a calculated one from the Alexandria database"}, "ground_state": {"method": "r²SCAN+rVV10", "program": "our DFT code", "energy_above_hull_meV_per_atom": 35, "magnetic_order": "none"}, "notes_on_the_results": {"notes": ["By its imaginary polar vibration the perfect crystal would distort at 0 K, and these numbers are for the undistorted form.", "Charges from +2 to 0 were calculated, in a supercell of 50 atoms whose images lie 10.2 Å apart. There, at one mean-value k-point, away from Γ, VASP relaxed six defect structures with PBEsol, and then, with r²SCAN+rVV10, the best at each charge that the defect held. A relaxation stops, often at its first step in the second functional, once it is predicted to gain under 4 meV more in the first or 8 meV in the second, and that gain is counted. One that runs out of steps may have up to 50 meV left. The size correction (after Kumagai and Oba) uses a static permittivity taken as 8 to over 200 by axis. In our DFT code's perturbation theory with r²SCAN a polar vibration is imaginary, at 56i cm⁻¹, so the crystal has no static permittivity of its own, and that vibration is taken as real and very soft.", "VASP then ran HSE06 on two of the defect's structures and on the perfect cell, with the atoms held. Those are the states that were stable in r²SCAN or might become so, and the hybrid hasn't tested any other charge. The valence-band top is the perfect cell's highest level, moved by r²SCAN's step from its k-point to the true top, and the gap of 1.1 eV is HSE06's by our DFT code.", "As the Fermi level rises through the gap, the defect's charge goes from +2 to +1, then 0. (+2/+1) is shallow: no deeper state of its electron was found, and a hydrogen-like model with a calculated band mass of 0.26 free-electron masses binds it by under 0.01 eV. (+1/0) is shallow: no deeper state of its electron was found, and a hydrogen-like model with a calculated band mass of 0.26 free-electron masses binds it by under 0.01 eV. No negative state was found to be stable in the gap.", "Counting from the valence-band top, the study from r²SCAN+rVV10's energies, in the same gap, has (+2/+1) shallow, under 0.01 eV from the conduction-band bottom by a hydrogen-like model; (+1/0) shallow, under 0.01 eV from the conduction-band bottom by a hydrogen-like model.", "At a charge of +2, its 6 nearest In (at first 2.91 Å away) move about 0.2 Å outwards.", "In HSE06 some of the charge is in a band at a charge of +1, so that state is left out.", "No run was made at a negative charge, since the search stops where PBEsol shows no level of the defect's own for more electrons, so such a state isn't ruled out.", "These further numbers aren't settled. A state at a charge of +1 isn't counted, since some of the charge is in a band. If it is counted, then by HSE06's own states, at +2 and +1, (+2/+1) lies 0.84 eV inside the conduction band. The energy of so spread an electron depends on the cell. At its one k-point, the perfect crystal's lowest empty level lies 0.60 eV above the conduction-band bottom, and the electron gains up to 0.11 eV by exchange with itself.", "The remaining notes are on the crystal's structure and ground state.", "The crystal's relaxation moved far from the starting structure.", "The crystal's relaxation began in space group C2/m with 10 atoms in the primitive cell, and ended within 0.03 Å of the higher symmetry of space group P-3m1.", "At its size, the gap in r²SCAN+rVV10 is typically 20 to 40% too narrow, by our tests, and can be under half the real one."]}, "run_times": {"this_property": ["Our DFT code, r²SCAN single point, 2 runs (5 atoms): 6 s (72 k-points) and 8 s (400 k-points) on 4 vCPUs (AMD EPYC).", "Our DFT code, r²SCAN single point with band energies, 4 runs (5 atoms, 243 k-points): from 6 s (bands at 26 k-points) to 8 s (bands at 140 k-points) on 4 vCPUs (AMD EPYC), summing to 27 s.", "Our DFT code, HSE06 single point with band energies (5 atoms, 144 k-points, bands at 3 k-points): 40 s on 16 vCPUs (Intel Xeon).", "Our DFT code, r²SCAN single point with band energies (5 atoms, 243 k-points, bands at 4 k-points): 4 s on 4 vCPUs (AMD EPYC).", "Our DFT code, r²SCAN DFPT Γ-point phonons, permittivity and Born charges with their ground state (5 atoms, 243 k-points, 576-point k-mesh for the density and further k-points of its own for the field's response): 51 s on 16 vCPUs (Intel Xeon).", "pydefect, finite-size charge corrections, 6 runs: 4 to 6 s each on 4 vCPUs (AMD EPYC), summing to 31 s.", "Its runs, timed or not, include those on the perfect crystal, and the semilocal search for the defect's structures."]}}